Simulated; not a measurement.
{"formula": "BaWF5", "space_group": "C2/c", "property": "relaxed structure and formation energy", "method": {"name": "r²SCAN+U (U = 3 eV on W)", "program": "dft", "known_error": "On oxides and halides with a U in our tests, it missed measured formation enthalpies by 0.03 eV per atom and volumes by 1% on average. Its competing phases and elements may have used any of our builds. Put on one zero, their energies agreed within 0.13 meV per atom in nine of ten, but about one magnetic run in fifty ended in another state."}, "notes": ["The values with spin–orbit coupling rest on a further run, with no atom moved and the spins started along c. All the others leave it out.", "The hull is built from a list of measured and predicted phases of these elements, in the same method. Most of those were relaxed by a learned potential and then loosely by DFT, which in a few left the potential's cell as it was.", "The energies of the metals with a U, and of O₂, F₂ and Cl₂, each have a shift that is fitted to measured formation enthalpies.", "In our tests on fluorides of Cr and Co, the method favoured the metal's higher valence by about 0.2 eV per metal atom, which bears on the energy above the hull.", "A label such as F1 counts that element's sites, in the structure's order.", "The formation energy is relative to bcc Ba, W's fitted energy and F₂'s fitted energy.", "The formation energy isn't corrected for spin–orbit coupling.", "The gap in r²SCAN+U may be too narrow, but a U on Mo or W can also open a gap in a crystal that is really a metal.", "The magnetic orders were compared without spin–orbit coupling, which is strong on W, and can change which is lowest.", "r²SCAN+U can choose the wrong magnetic order, or give one to a crystal that really has none."], "caution": "Some of these results are doubtful; see the notes after them.", "structure": {"cell": {"a": 10.052, "b": 7.317, "c": 8.261, "beta": 114.71}, "sites": [["Ba", "4e", 0, 0.4583, 0.25], ["W", "4a", 0, 0, 0], ["F", "4e", 0, 0.0737, 0.25], ["F", "8f", 0.0097, 0.2822, 0.9743], ["F", "8f", 0.2232, 0.0234, 0.6134]], "relaxed_in": "r²SCAN+U (U = 3 eV on W)", "before_relaxation": {"source": "a calculated one from the Alexandria database", "space_group": "C2/c", "cell": {"a": 10.095, "b": 7.416, "c": 8.439, "beta": 113.44}, "sites": [["Ba", "4e", 0, 0.46, 0.25], ["W", "4a", 0, 0, 0], ["F", "4e", 0, 0.069, 0.25], ["F", "8f", 0.0079, 0.2846, 0.9741], ["F", "8f", 0.2249, 0.0174, 0.6107]]}}, "values": {"formation_energy_eV_per_atom": -3.203, "energy_above_hull_meV_per_atom": 109, "band_gap_eV": 3.29, "gap_is_direct": false, "least_direct_gap_eV": 3.31, "density_g_per_cm3": 5.01, "volume_Å3_per_atom": 19.71, "magnetic_order": "antiferromagnetic", "kind_of_order_is_decided_in_this_method": true, "net_moment_μB_per_formula_unit": 0.0, "band_gap_with_spin_orbit_eV": 3.26, "dimensions_of_bonding": 3, "is_polar": false, "nearest_neighbours_Å": {"W–F": 2.05, "Ba–F": 2.53}, "neighbours": {"Ba": "7 F at 2.53 to 2.81 Å [distorted BaF₇ pentagonal bipyramid]", "W": "6 F (2 at 2.05, 2 at 2.08 and 2 at 2.13 Å) [WF₆ octahedron, angles 82 to 98°]", "F1": "2 W at 2.13 Å (151° apart) and 1 Ba at 2.81 Å", "F2": "1 W at 2.08 Å and 2 Ba at 2.63 and 2.65 Å", "F3": "1 W at 2.05 Å and 1 Ba at 2.53 Å"}, "shortest_distances_of_other_pairs_Å": {"Ba–W": 3.94}, "lowest_mixture_of_other_formulas": [{"formula": "BaWF6", "space_group": "C2/m", "share_of_atoms": 0.857, "formation_energy_eV_per_atom": -3.339, "structure_is_by_analogy": true}, {"formula": "BaF2", "space_group": "Fm-3m", "share_of_atoms": 0.107, "formation_energy_eV_per_atom": -4.197, "structure_is_from": "the Materials Project"}, {"formula": "W", "share_of_atoms": 0.036}], "energy_above_that_mixture_meV_per_atom": 109}, "notes_on_the_results": {"notes": ["DFT reaches this structure both by itself and after a learned potential has taken the relaxation's first steps. No distortion of lower symmetry was looked for, except any that an order of spins or orbitals brings, so the crystal may be unstable against one.", "Through its 7 F, Ba shares edges with 2 Ba and 2 W, and corners with 4 W. Through its 6 F, W shares edges with 2 Ba, and corners with 4 Ba and 2 W (W–F–W 151°).", "Another structure of this formula, one built by analogy with a form of BaCrF₅, in space group P2_12_12_1, lies 48 meV per atom below the crystal. That structure has a formation energy of −3.251 eV per atom and 15.1 Å³ per atom, and is listed with 28 atoms in its primitive cell. On its own mesh of k-points, that structure's gap is 3.7 eV in r²SCAN+U (a full calculation may find another magnetic order, and a gap that differs by about 1 eV).", "The lowest calculated mixture of competing phases rests on the fitted energy of W, with which that metal's compounds are usually off by 0.1 eV for each of its atoms, and seldom by over 0.3. Alloys and other metal-rich compounds of W are left out in r²SCAN+U, and one of them might lower the mixture.", "Occupations of the d shells' natural orbitals, out of 1 for each spin, with U = 3 eV on W: W, majority 0.99 × 2, 0.98, 0.23, 0.19 and minority 0.20, 0.17, 0.10, 0.09, 0.07.", "The band gap is indirect, from the zone-boundary point k = (1, 0, −0.5) to Γ. The least direct gap lies at Γ. Here k is in the reciprocal axes of the conventional cell."]}, "run_times": {"relaxation_and_ground_state": ["The learned potential PET-MAD, first guess at the structure, which DFT may not use (14 atoms): 13 s on 4 vCPUs (Intel Xeon).", "r²SCAN+U single point, 8 runs (14 atoms): from 8 s (45 k-points, light settings) to 17 s (48 k-points, spin-polarised, light settings) on 4 vCPUs (AMD EPYC), summing to 1.9 min.", "r²SCAN+U single point, 9 runs (spin-polarised): from 6 s (14 atoms, 45 k-points, light settings) to 17 s (14 atoms, 144 k-points) on 16 vCPUs (AMD EPYC), summing to 1.7 min.", "r²SCAN+U relaxation, 3 runs (14 atoms, spin-polarised): from 8 s (45 k-points, 2 steps) to 18 s (45 k-points, 10 steps) on 16 vCPUs (AMD EPYC), summing to 35 s.", "r²SCAN+U single point with band energies, 3 runs (14 atoms, spin-polarised): from 11 s (30 k-points, bands at 15 k-points) to 33 s (144 k-points, bands at 130 k-points) on 16 vCPUs (AMD EPYC), summing to 61 s.", "r²SCAN+U+SOC single point with band energies (14 atoms, 30 k-points, bands at 15 k-points): 21 s on 16 vCPUs (AMD EPYC).", "Together these used 67 vCPU-minutes."]}}